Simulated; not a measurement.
{"formula": "Cu2Ga2Se3S", "space_group": "C2", "property": "point defect", "of": {"defect": "Ga vacancy"}, "method": {"name": "r²SCAN supercell at one k-point, searched from several starting structures in PBEsol, corrected for its size, and set against HSE06's band edges", "program": "VASP 6.6.1, with our DFT code for the band edges and the permittivity, and pydefect 0.10.1 for the correction", "known_error": "This sort of defect wasn't checked systematically, but donors' levels deeper than 0.1 eV were 0.4 eV from measured ones on average, and anion vacancies' 0.6 eV; formation energies were 0.5 eV off for Schottky and Frenkel pairs, nearly all in halides, and a like calculation of neutral oxygen vacancies was 0.8 eV off."}, "notes": ["Charges from +1 to −3 were calculated, in a supercell of 48 atoms whose images lie 10.3 Å apart. There, at one mean-value k-point, away from Γ, VASP relaxed 36 defect structures with PBEsol, and then, with r²SCAN, the best at each charge that the defect held. A relaxation stops, often at its first step in the second functional, once it is predicted to gain under 4 meV more in the first or 8 meV in the second, and that gain is counted. One that runs out of steps may have up to 50 meV left. The size correction (after Kumagai and Oba) uses a static permittivity of 11.0 to 11.8 by axis.", "At a charge of −1 or above, the vacancy's holes can bond the anions around it in many ways. So further starting structures brought those anions together, or moved one towards the empty site. The most promising new structures, if any, were also relaxed in r²SCAN, and count where it finds them clearly lower. A still lower one isn't ruled out.", "The remaining notes are on the crystal's structure and ground state.", "r²SCAN puts Cu's and Ag's filled d levels too high, so such a compound's gap is typically 0.6 to 1.1 eV too narrow, and can close."], "caution": "Some of these results are doubtful; see the notes after them.", "structure": {"cell": {"a": 12.236, "b": 5.542, "c": 5.526, "beta": 116.53}, "sites": [["Cu", "4c", 0.1177, 0, 0.8518], ["Ga", "4c", 0.1232, 0.4804, 0.3787], ["Se", "2a", 0, 0.7396, 0], ["Se", "4c", 0.2502, 0.735, 0.7568], ["S", "2b", 0, 0.2409, 0.5]], "relaxed_in": "r²SCAN", "starting_structure": "a calculated one from the Open Quantum Materials Database"}, "values": {"host_band_gap_eV": 1.54, "stable_charges": [0, -1, -2, -3], "further_charges_may_be_stable": true, "transition_levels": [{"charges": "0/-1", "above_valence_band_eV": null, "below_conduction_band_eV": null}, {"charges": "-1/-2", "above_valence_band_eV": 0.39, "below_conduction_band_eV": 1.15}, {"charges": "-2/-3", "above_valence_band_eV": 0.75, "below_conduction_band_eV": 0.79}], "formation_energy_with_fermi_level_at_valence_band_top_eV": {"0": null, "-1": 2.7, "-2": 3.09, "-3": 3.84}, "formation_energy_with_fermi_level_in_mid_gap_eV": 1.53, "growth_for_these_energies": {"favours_the_defect": "most", "chemical_potentials_from_elements_at_0_K_eV": {"Ga": -1.82}, "in_equilibrium_with": ["elemental Se", "solid CuGaSe₂ from the Materials Project", "solid Cu₂GaSe₃ from OQMD"]}, "opposite_growth": {"chemical_potentials_from_elements_at_0_K_eV": {"Ga": -0.47}, "in_equilibrium_with": ["elemental Cu", "solid CuGaSe₂ from the Materials Project", "solid GaSe from the Materials Project"], "adds_to_formation_energy_eV": 1.35}, "unpaired_electrons": {"-1": 2, "-2": 1, "-3": 0}}, "ground_state": {"method": "r²SCAN", "program": "our DFT code", "energy_above_hull_meV_per_atom": 4, "magnetic_order": "none"}, "notes_on_the_results": {"notes": ["Aligned by the mean electrostatic potential, HSE06's valence-band top lies 0.61 eV below r²SCAN's, and its conduction-band bottom 0.20 eV above r²SCAN's, whose gap is 0.73 eV with the supercell's settings. Unless it is said below, a deep level stays put while those edges move, so its depth changes by that edge's shift.", "The level (0/−1) isn't given: a further hole may well be held like the one before it, but this method can't show how deeply. It isn't known whether the defect can turn positive. At a charge of −1 and −2 the hole has a wide orbital made of the band's own states, so that hole's energy is counted from the valence-band top, and moves with it from r²SCAN to HSE06.", "At a charge of −3, its nearest S (at first 2.32 Å away) moves by under 0.05 Å on average, and its 3 nearest Se (at first 2.42 Å away) move about 0.15 Å inwards. At a charge of −2, with one unpaired electron, its nearest S (at first 2.32 Å away) moves by under 0.05 Å on average, and its 3 nearest Se (at first 2.42 Å away) move about 0.15 Å inwards. At a charge of −1, with two unpaired electrons, its nearest S (at first 2.32 Å away) moves about 0.05 Å outwards, and its 3 nearest Se (at first 2.42 Å away) move about 0.15 Å inwards.", "These energies put the crystal 4 meV per atom above its competing phases of other formulas, which is within the functional's error, so it is taken as level with them, which narrows the chemical potentials' range or fixes them.", "The following capture's numbers are only for information, and aren't settled, since a carrier has a wide orbital, which so small a cell confines. At a charge of −2 the defect can capture an electron from the conduction-band bottom, which frees 0.79 eV. The atoms then move, by 1.2 amu^½ Å in mass-weighted distance, and give 0.06 eV to phonons, so the emission peaks at 0.73 eV. Of that relaxation, 0.04 eV is the correction for the cell's size, mostly for the ions' polarisation beyond it. The motion and its forces are only those within the cell. They relax too little within the cell for the phonons' energy to be told from noise, but by a classical estimate the band is 0.14 eV wide at half its height at 300 K. As it came, that energy is 21 meV, for a Huang–Rhys factor of 3.1, which is only for information. The two states' parabolas cross 2.1 eV up, which is the classical barrier to capture without light. Any error in HSE06's gap passes into these energies.", "These further numbers aren't settled. By r²SCAN's own states, at +1, 0, −1, −2 and −3, (0/−1) lies 1.86 eV inside the valence band. A carrier in a wide orbital is counted from its band edge there, and moves with it from r²SCAN to HSE06. The energy of so spread a hole depends on the cell. At its one k-point, the perfect crystal's highest filled level lies 0.17 eV below the valence-band top.", "With the Fermi level at the valence-band top, Cu on Ga's site and a distant vacancy of Cu together cost 1.5 eV less, so there this vacancy may turn into such a pair.", "These numbers aren't settled, and are only for information. With the Fermi level at the valence-band top, the formation energy came out at 2.65 eV or less at a charge of 0. A bound isn't a run's energy, but that of the next charge with a weakly bound carrier added.", "With the Fermi level at the valence-band top, the formation energy is 4.78 eV at a charge of +1. By these runs that charge is never stable, and in a larger cell the defect may not keep it.", "With the Fermi level less than 0.26 eV below the conduction-band bottom its energy is below zero, so it would form until it had pushed the Fermi level back.", "The size correction reaches 2.2 eV, so the energy at a charge of −3 is less sure. Each charge's spin was chosen at a k-point that splits degenerate levels, and in PBEsol unless another came close there, so a higher one may be the true one."]}, "run_times": {"this_property": ["Our DFT code, r²SCAN single point (8 atoms, 60 k-points): 14 s on 4 vCPUs (AMD EPYC).", "Our DFT code, HSE06 single point (8 atoms, 5×5×5 k-mesh): 1.7 min on 16 vCPUs (AMD EPYC).", "Our DFT code, r²SCAN single point with band energies (8 atoms, 135 k-points, bands at 4 k-points): 16 s on 4 vCPUs (AMD EPYC).", "Our DFT code, r²SCAN DFPT Γ-point phonons, permittivity and Born charges with their ground state (8 atoms, 245 k-points, further k-points of its own for the field's response): 2.4 min on 16 vCPUs (AMD EPYC).", "pydefect, finite-size charge corrections, 39 runs: 1 to 4 s each on 4 vCPUs, summing to 98 s.", "Its runs, timed or not, include those on the perfect crystal, and any on an element, but not those behind its hull of competing phases."]}}